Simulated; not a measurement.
{"formula": "Mg2Rh5SnSi2", "space_group": "P4/mbm", "property": "relaxed structure and formation energy", "method": {"name": "r²SCAN", "program": "dft", "known_error": "On alloys and other crystals with few anions or none in our tests, it missed measured formation enthalpies by 0.05 eV per atom and volumes by 1.5% on average. Its competing phases and elements may have used any of our builds. Put on one zero, their energies agreed within 0.13 meV per atom in nine of ten, but about one magnetic run in fifty ended in another state."}, "notes": ["A learned potential took the relaxation's first steps, and DFT finished it. No distortion of lower symmetry was looked for, except any that an order of spins or orbitals brings, so the crystal may be unstable against one.", "The values with spin–orbit coupling rest on a further run, with no atom moved. All the others leave it out.", "The hull is built from a list of measured and predicted phases of these elements, in the same method. Most of those were relaxed by a learned potential and then loosely by DFT, which in a few left the potential's cell as it was.", "In our tests the cohesive energies of 22 transition metals missed by 0.4 eV per atom on average, and a compound carries its elements' errors in proportion.", "The states at the Fermi level are averaged over about 0.1 eV.", "A label such as Rh1 counts that element's sites, in the structure's order.", "Our list of phases has no other structure of this formula, so none was compared.", "r²SCAN puts grey tin, the reference for Sn, about 0.1 eV per atom too far below white tin, the metal (against the real difference in Mehl et al., arXiv:2010.07168). So a metal's formation energy can be about 0.1 eV too high for each Sn atom, as our fit to measured intermetallics also finds, with a wide scatter. That changes its energy above the hull only where elemental Sn is a competing phase."], "values": {"formation_energy_eV_per_atom": -0.747, "energy_above_hull_meV_per_atom": 12, "cohesive_energy_eV_per_atom": 5.07, "band_gap_eV": 0.0, "states_at_fermi_level_per_eV_per_atom": 0.24, "unenhanced_sommerfeld_coefficient_mJ_per_K2_per_mol_of_atoms": 0.55, "density_g_per_cm3": 8.03, "volume_Å3_per_atom": 15.27, "magnetic_order": "none", "formation_energy_with_spin_orbit_eV_per_atom": -0.743, "band_gap_with_spin_orbit_eV": 0.0, "states_at_fermi_level_with_spin_orbit_per_eV_per_atom": 0.23, "dimensions_of_bonding": 3, "is_polar": false, "nearest_neighbours_Å": {"Rh–Si": 2.34, "Rh–Sn": 2.71, "Mg–Si": 2.72}, "neighbours": {"Mg": "3 Si (1 at 2.72 and 2 at 2.87 Å), 10 Rh (2 at 2.86, 4 at 2.97 and 4 at 3.09 Å) and 2 Mg at 3.37 Å", "Rh1": "4 Si at 2.39 Å, 4 Rh at 2.84 Å and 4 Mg at 2.86 Å", "Rh2": "2 Si at 2.34 Å (92° apart), 2 Sn at 2.71 Å, 4 Rh (1 at 2.84, 1 at 2.89 and 2 at 3.01 Å) and 4 Mg (2 at 2.97 and 2 at 3.09 Å)", "Sn": "8 Rh at 2.71 Å [cube]", "Si": "6 Rh (4 at 2.34 and 2 at 2.39 Å) and 3 Mg (1 at 2.72 and 2 at 2.87 Å)"}, "shortest_distances_of_other_pairs_Å": {"Sn–Sn": 3.37, "Si–Si": 3.37, "Mg–Sn": 3.53, "Sn–Si": 3.76}, "lowest_mixture_of_other_formulas": [{"formula": "MgRh2Sn", "space_group": "Fm-3m", "share_of_atoms": 0.4, "formation_energy_eV_per_atom": -0.668, "structure_is_from": "the Materials Project"}, {"formula": "MgRh6Si4", "space_group": "P-6m2", "share_of_atoms": 0.367, "formation_energy_eV_per_atom": -0.847, "structure_is_from": "Alexandria"}, {"formula": "MgRh2Si", "space_group": "Fm-3m", "share_of_atoms": 0.133, "formation_energy_eV_per_atom": -0.799, "structure_is_from": "the Materials Project"}, {"formula": "MgRhSi", "space_group": "Pnma", "share_of_atoms": 0.1, "formation_energy_eV_per_atom": -0.745, "structure_is_from": "OQMD"}], "energy_above_that_mixture_meV_per_atom": 12}, "structure": {"cell": {"a": 9.524, "c": 3.366}, "sites": [["Mg", "4g", 0.1721, 0.6721, 0], ["Rh", "2c", 0, 0.5, 0.5], ["Rh", "8j", 0.0743, 0.211, 0.5], ["Sn", "2a", 0, 0, 0], ["Si", "4g", 0.3737, 0.8737, 0]], "relaxed_in": "r²SCAN", "before_relaxation": {"source": "a calculated one from the Alexandria database", "space_group": "P4/mbm", "cell": {"a": 9.582, "c": 3.405}, "sites": [["Mg", "4g", 0.172, 0.672, 0], ["Rh", "2c", 0, 0.5, 0.5], ["Rh", "8j", 0.0751, 0.2102, 0.5], ["Sn", "2a", 0, 0, 0], ["Si", "4g", 0.3737, 0.8737, 0]]}}, "notes_on_the_results": {"notes": ["The formation energy is relative to hcp Mg, fcc Rh, grey Sn and diamond Si.", "No lower state came from starting with parallel spins.", "Its electrons could fill whole bands, but these overlap the next by at least 1.62 eV."]}, "run_times": {"relaxation_and_ground_state": ["The learned potential PET-MAD, first guess at the structure, which DFT may not use (20 atoms): 11 s on 4 vCPUs (AMD EPYC).", "r²SCAN single point, 4 runs (20 atoms): from 19 s (32 k-points, spin-polarised) to 40 s (108 k-points, spin-polarised, light settings) on 4 vCPUs (Intel Xeon), summing to 1.9 min.", "r²SCAN single point (20 atoms, 288 k-points): 7 s on 16 vCPUs (AMD EPYC).", "r²SCAN relaxation (20 atoms, 126 k-points, 5 steps): 13 s on 16 vCPUs (AMD EPYC).", "r²SCAN single point with band energies (20 atoms, 144 k-points, bands at 102 k-points): 40 s on 16 vCPUs (Intel Xeon).", "r²SCAN single point with density of states (20 atoms, 81 k-points, 648-point k-mesh for the density of states): 16 s on 16 vCPUs (AMD EPYC).", "r²SCAN+SOC single point with density of states (20 atoms, 81 k-points, 648-point k-mesh for the density of states): 36 s on 16 vCPUs (AMD EPYC).", "Together these used 38 vCPU-minutes."]}}